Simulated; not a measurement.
{"property": "migration barrier of a dopant or an impurity", "host": "Cu2O", "host_structure": "cuprite", "guest": "P", "defect": "interstitial P", "charge": 1, "unpaired_electrons": 0, "choice_of_charge": "A rough first look in r²SCAN tried the charges +5, +3, +1 and −1, and set aside +5 and +3, for which it had no lowest form that held its carriers. This one was taken as the lowest of the rest over part of the gap. It needn't be the stable one at a given Fermi level.", "definition": "The highest point of the lowest path that was found on which the guest can travel without end in at least one direction, counted from the defect's lowest form (a form is a relaxed local minimum), at a fixed charge and spin. As for diffusion in equilibrium, the path needn't pass through that form, though a guest that starts there has to get out of it first. The guest may take a host atom's site while that atom stays beside it (within 3.3 Å for the lowest form, unless the path has a lower one, and about 4.7 Å on the way, or 0.3 Å more in the larger cell). It leaves out the energy to form the defect, and any trapping at others.", "method": "Plane-wave PAW DFT in our DFT code, on the host's r²SCAN lattice, with the supercell fixed and all atoms free. Forms were relaxed from many starts and joined by climbing-image elastic bands, in r²SCAN at 420 eV, in 96 sites with one mean-value k-point. The search then went on from its low forms and hops in 192 sites with one mean-value k-point. In all it took 135 relaxations and 120 bands in r²SCAN. r²SCAN's barrier is from single points on the deciding structures, at 520 eV with 2×2×2 k-points. HSE06's adds to each of those the change from r²SCAN to HSE06 in the 96-site cell, where both relaxed the forms and the bands. HSE06 had no search of its own. The barrier has no spin polarisation. Single points at 420 eV, with the searches' k-points, then tested the lowest form and the highest saddle against r²SCAN's triplet and, if that lay under 2.5 eV above, against a start with opposite spins. Warnings about magnetism can come from those. A charged cell has a uniform background, and no correction, which would nearly cancel in a barrier. There is no zero-point, thermal, spin–orbit or added dispersion term.", "known_errors": "Against measured barriers of interstitials, r²SCAN missed 13 in covalent semiconductors, mostly silicon, by 0.11 eV on average (at worst 0.75 too low); 5 of H, Li and He in TiO₂, SnO₂ and In₂O₃ by 0.42 eV on average (at worst 1.15 too low); and 10 loosely measured ones, most in nitrides, by 0.43 eV on average (at worst 1.15 too low). HSE06 did about as well. None was of a halogen or in HfO₂, ZrO₂ or Al₂O₃, and a measured barrier can include trapping or be along a harder direction. The search can miss a lower form or path. A second one, with other random starts and twice the effort, moved 3 of 97 barriers by over 0.1 eV. VASP, on the same structures, came within 0.02 eV of 18 r²SCAN barriers of closed-shell defects in hosts with a gap, on average, and 0.11 at worst.", "doubts": ["Some of these results are doubtful; see the notes after them."], "migration_barrier_eV": {"r2SCAN": 1.48, "HSE06": 1.25}, "r2SCAN_barrier_is_for_travel": "in all three dimensions", "directions": {"about": "These are r²SCAN's as relaxed, and those by extent count from form A. Directions and planes are in the conventional cell, and stand for their equivalents, which together may span more dimensions than one path does. All but the lowest had a lighter search, and so are upper bounds.", "r2SCAN_barriers_by_extent_of_travel_eV": {"in all three dimensions": 1.51}, "if_it_never_rests_on_a_host_site": {"r2SCAN_barrier_eV": 1.05, "from_a_form_whose_r2SCAN_energy_is_eV": 0.56, "which_is": "P 0.8 Å from a site of O, with a displaced O atom 1.6 Å from it. Nearest to the guest are 1 O at 1.62 Å and 2 Cu at 2.08 to 2.10 Å."}}, "path": {"about": "Structures and energies here are r²SCAN's as relaxed, before the final single points, and energies count from form A. A letter stands for all of a form's copies by symmetry, and a hop may be taken either way. Up to five of the lowest forms are listed, with those on the path. Other atoms than those named may lie well off their sites.", "forms": {"A": {"r2SCAN_energy_eV": 0.0, "is": "P 0.6 Å from a site of O, with a displaced O atom 1.6 Å from it. Nearest to the guest are 1 O at 1.60 Å and 1 Cu at 2.08 Å."}, "B": {"r2SCAN_energy_eV": 0.35, "is": "P 0.4 Å from a site of O, with a displaced O atom 1.6 Å from it. Nearest to the guest are 1 O at 1.64 Å and 1 Cu at 2.08 Å."}, "C": {"r2SCAN_energy_eV": 0.5, "is": "P on a site of O, with a displaced O atom 1.6 Å from it. Nearest to the guest are 1 O at 1.65 Å and 2 Cu at 2.09 Å."}, "D": {"r2SCAN_energy_eV": 0.56, "is": "P 0.8 Å from a site of O, with a displaced O atom 1.6 Å from it. Nearest to the guest are 1 O at 1.62 Å and 2 Cu at 2.08 to 2.10 Å."}, "E": {"r2SCAN_energy_eV": 0.7, "is": "P 0.9 Å from a site of O. Nearest to the guest are 1 O at 1.62 Å and 2 Cu at 2.07 to 2.08 Å."}}, "hops": [{"hop": 1, "between": ["E", "A"], "largest_moves": "P by 3.1 Å, O by 1.7 Å and Cu by 1.1 Å", "r2SCAN_energies_along_it_eV": [0.7, 0.98, 1.15, 1.32, 1.51, 1.17, 0.93, 0.62, 0.42, 0.0], "is_the_highest": true}, {"hop": 2, "between": ["D", "E"], "largest_moves": "Cu by 1.1 Å, O by 0.9 Å and P by 0.4 Å", "r2SCAN_energies_along_it_eV": [0.54, 0.59, 0.75, 0.94, 0.72, 0.7]}, {"hop": 3, "between": ["D", "B"], "largest_moves": "Cu by 1.0 Å and P by 0.5 Å", "r2SCAN_energies_along_it_eV": [0.55, 0.61, 0.51, 0.39, 0.35]}, {"hop": 4, "between": ["B", "A"], "largest_moves": "Cu by 1.2 Å, Cu by 1.2 Å and P by 0.7 Å", "r2SCAN_energies_along_it_eV": [0.35, 0.44, 0.44, 0.5, 0.37, 0.19, 0.1, 0.02, 0.0]}], "a_sequence_of_hops_that_repeats": [1, 2, 3, 4], "at_the_highest_saddle": "Nearest to the guest are 1 O at 1.75 Å and 1 Cu at 2.14 Å.", "in_HSE06": "Its value is from another path than this one, which comes close in r²SCAN."}, "r2SCAN_as_relaxed_by_sites_in_the_supercell_eV": {"96": 1.43, "192": 1.51, "96, for the larger cell's form and saddle": 1.44}, "structures": {"about": "The cells are the host's r²SCAN ones. The atoms are those within 4.5 Å of the guest, in Å from it, as r²SCAN relaxed them. The saddle needn't lie beside the lowest form.", "space_group": "Pn-3m (224)", "conventional_cell_ang": [[4.246, 0.0, 0.0], [0.0, 4.246, 0.0], [0.0, 0.0, 4.246]], "supercell_ang": [[8.491, 8.491, 8.491], [-8.491, 8.491, -8.491], [-8.491, 8.491, 8.491]], "lowest_form": ["P 0.00 0.00 0.00", "O -1.41 0.66 0.37", "Cu 1.38 1.16 -1.05", "Cu -0.55 -2.00 -0.59", "Cu 0.83 -1.37 1.45", "Cu -0.53 0.80 2.12", "Cu -0.80 0.87 -2.95", "Cu -0.84 2.97 -0.92", "Cu -3.06 0.83 -0.88", "Cu 1.30 -1.40 -2.74", "O -1.96 1.90 -1.97", "Cu 1.28 2.83 1.44", "O -1.93 -2.47 -1.78", "Cu -3.05 -1.38 1.42", "Cu 3.40 -1.33 -0.71", "Cu 3.42 0.83 1.42", "O 2.35 -2.47 -1.68", "O 0.31 -0.31 -3.84", "O 0.22 3.85 0.33", "Cu 1.35 -3.61 -0.62", "O -1.88 -2.34 2.50", "Cu -0.86 -3.51 1.48", "O -1.93 1.93 2.80", "O 2.35 1.82 2.55", "Cu -0.82 -1.30 3.61", "O 2.63 2.09 -2.02", "Cu 1.33 0.75 3.66", "O 2.20 -2.29 2.40", "O -4.02 -0.29 0.29", "Cu -2.94 -1.35 -2.82", "O 4.43 -0.20 0.30", "Cu -2.94 2.92 1.63", "Cu 1.38 3.05 -2.97"], "highest_saddle": ["P 0.00 0.00 0.00", "O 0.97 -1.08 0.98", "Cu -1.10 -1.62 -0.86", "Cu -2.02 -0.35 0.99", "O -1.56 0.95 -1.70", "Cu -0.55 1.86 1.67", "Cu 1.65 1.95 -0.47", "Cu 1.35 -2.13 -0.70", "Cu 2.10 -0.10 2.02", "Cu -0.27 -2.27 1.82", "Cu 1.60 -0.24 -2.58", "O 0.59 2.99 0.70", "O -1.65 0.71 2.63", "O 2.70 0.86 -1.57", "Cu -2.65 1.90 -0.60", "Cu -0.53 2.00 -2.73", "Cu -2.62 -0.18 -2.65", "Cu 3.80 -0.15 -0.49", "Cu -0.57 -0.23 3.79", "Cu -0.52 -2.60 -2.93", "O 0.58 -1.28 -3.72", "O -3.77 -1.18 0.79", "O -1.77 -3.31 -1.56", "Cu -0.45 4.04 -0.41", "Cu -3.23 -2.54 -0.42", "Cu -0.59 -4.32 -0.52", "O 3.03 1.09 3.02", "O 2.55 -3.34 -1.50"]}, "notes_on_the_results": {"doubts": ["At the highest saddle the closed shell isn't the lowest electronic state. With opposite spins free to part, and no net moment, a single point is lower in HSE06, on r²SCAN's structure in the smaller cell, by 0.14 eV. At HSE06's own highest saddle no such fall was found. The barrier as calculated is the closed shell's, and so may be too high, though another hop, which wasn't tested, could limit its fall."]}, "warnings_in_any_run_including_those_set_aside": {"cutoff_below_recommended": "The cutoff of 420 eV is below the recommended 500 eV.", "neb_end_point": "The first end point has a residual force of 0.257 eV/Å, so the barrier from this end point is underestimated.", "barrier_in_doubt": "The path is highest at an end point, so it has no barrier, to the accuracy of force_tolerance.", "lost_moment": "An atom or the cell lost its initial magnetic moment.", "gap_may_close": "The band gap may be spurious or overestimated because this calculation uses exact exchange with too few k-points."}, "run_times": ["a first look at one charge, with several r²SCAN relaxations side by side, in our DFT code (97 atoms): 703 s on 16 vCPUs (AMD EPYC).", "a stretch of the search, which is many r²SCAN relaxations and elastic bands, in our DFT code, 14 runs (97 to 193 atoms): 2,424 to 9,427 s each on 16 vCPUs (AMD EPYC, Intel Xeon).", "r²SCAN single point, in our DFT code, 2 runs (97 atoms): 35 to 37 s each on 16 vCPUs (AMD EPYC).", "r²SCAN single point, at the higher cutoff and on the finer mesh, in our DFT code, 4 runs (193 atoms): 312 to 388 s each on 16 vCPUs (AMD EPYC).", "relaxations in r²SCAN and then in HSE06, in our DFT code (97 atoms): 208 s on 16 vCPUs (AMD EPYC).", "elastic bands in r²SCAN and then in HSE06, with their ends' relaxations, in our DFT code, 3 runs (97 atoms): 1,703 to 4,093 s each on 16 vCPUs (AMD EPYC).", "HSE06 single point, in our DFT code (97 atoms): 141 s on 16 vCPUs (AMD EPYC).", "r²SCAN single points that test a closed shell against spin-polarised states, in our DFT code (193 atoms): 799 s on 16 vCPUs (AMD EPYC).", "r²SCAN and HSE06 single points that test a closed shell against spin-polarised states, in our DFT code, 2 runs (97 atoms): 820 to 1,197 s each on 16 vCPUs (AMD EPYC)."]}